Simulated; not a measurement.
{"formula": "MnBr4", "space_group": "P2/c", "property": "relaxed structure and formation energy", "method": {"name": "r²SCAN+U+rVV10 (U = 1.7 eV on Mn)", "program": "dft", "known_error": "On oxides and halides with a U in our tests, it missed measured formation enthalpies by 0.03 eV per atom and volumes by 2% on average. Its competing phases and elements may have used any of our builds. Put on one zero, their energies agreed within 0.13 meV per atom in nine of ten, but about one magnetic run in fifty ended in another state."}, "notes": ["A learned potential took the relaxation's first steps, and DFT finished it. No distortion of lower symmetry was looked for, except any that an order of spins or orbitals brings, so the crystal may be unstable against one.", "The hull is built from a list of measured and predicted phases of these elements, in the same method. Most of those were relaxed by a learned potential and then loosely by DFT, which in a few left the potential's cell as it was.", "The energies of the metals with a U, and of O₂, F₂ and Cl₂, each have a shift that is fitted to measured formation enthalpies.", "A label such as Br1 counts that element's sites, in the structure's order.", "The formation energy is relative to Mn's fitted energy and solid Br₂.", "r²SCAN+U+rVV10 can choose the wrong magnetic order, or give one to a crystal that really has none."], "caution": "Some of these results are doubtful; see the notes after them.", "values": {"formation_energy_eV_per_atom": -0.592, "energy_above_hull_meV_per_atom": 164, "band_gap_eV": 0.0, "states_at_fermi_level_per_eV_per_atom": 0.19, "unenhanced_sommerfeld_coefficient_mJ_per_K2_per_mol_of_atoms": 0.45, "density_g_per_cm3": 4.56, "volume_Å3_per_atom": 27.25, "magnetic_order": "ferromagnetic", "kind_of_order_is_decided_in_this_method": false, "net_moment_μB_per_formula_unit": 3.0, "dimensions_of_bonding": 1, "is_polar": false, "nearest_neighbours_Å": {"Mn–Br": 2.41}, "neighbours": {"Mn": "6 Br (2 at 2.41, 2 at 2.49 and 2 at 2.56 Å) [MnBr₆ octahedron, angles 85 to 95°]", "Br1": "2 Mn at 2.49 and 2.56 Å (95° apart)", "Br2": "1 Mn at 2.41 Å"}, "shortest_distances_of_other_pairs_Å": {"Mn–Mn": 3.74}, "lowest_mixture_of_other_formulas": [{"formula": "MnBr2", "space_group": "P-3m1", "share_of_atoms": 0.6, "formation_energy_eV_per_atom": -1.259, "structure_is_from": "the Materials Project"}, {"formula": "Br2", "share_of_atoms": 0.4}], "energy_above_that_mixture_meV_per_atom": 164}, "structure": {"cell": {"a": 6.208, "b": 7.322, "c": 6.32, "beta": 108.43}, "sites": [["Mn", "2e", 0, 0.1363, 0.25], ["Br", "4g", 0.2347, 0.1183, 0.9953], ["Br", "4g", 0.2559, 0.3631, 0.4676]], "relaxed_in": "r²SCAN+U+rVV10 (U = 1.7 eV on Mn)", "before_relaxation": {"source": "a calculated one from the Alexandria database", "space_group": "P2/c", "cell": {"a": 6.912, "b": 8.162, "c": 6.313, "beta": 107.73}, "sites": [["Mn", "2e", 0, 0.1277, 0.25], ["Br", "4g", 0.2066, 0.101, 0.9954], ["Br", "4g", 0.2278, 0.324, 0.4552]]}}, "notes_on_the_results": {"notes": ["The states at the Fermi level are averaged over about 0.1 eV. Its bands overlap so little that this average may be what gives it most of them, so they and the Sommerfeld coefficient are only rough.", "Through its 6 Br, Mn shares edges with 2 Mn.", "The strongest bonds, judged by their lengths, form chains, and the shortest contact between those is Br–Br at 3.55 Å.", "Another structure of this formula, one built by analogy with a form of TcBr₄, in space group Pbca, lies 8 meV per atom below the crystal. That structure has a formation energy of −0.600 eV per atom and 27.6 Å³ per atom, and is listed with 40 atoms in its primitive cell. On its own mesh of k-points, that structure's gap is 0.2 eV in r²SCAN+U+rVV10 (a full calculation may find another magnetic order, and a gap that differs by about 1 eV).", "Occupations of the d shells' natural orbitals, out of 1 for each spin, with U = 1.7 eV on Mn: Mn, majority 1.00 × 3, 0.78 × 2 and minority 0.26, 0.24, 0.08, 0.07 × 2.", "The electrons with a U may settle in several states, and this is the lowest that a search found in this cell.", "Any gap is under 0.05 eV, as the valence and conduction bands touch or nearly do.", "The crystal comes out as a metal with its U, which suits insulators: a U favours moments, and an order of charges or orbitals that would open a gap can be missed."]}, "run_times": {"relaxation_and_ground_state": ["The learned potential PET-OMat, first guess at the structure, which DFT may not use (10 atoms): 12 s on 4 vCPUs (AMD EPYC).", "r²SCAN+U+rVV10 single point, 12 runs (10 atoms, spin-polarised): from 12 s (3×3×3 k-mesh, light settings) to 57 s (36 k-points) on 4 vCPUs (Intel Xeon), summing to 5.0 min.", "r²SCAN+U+rVV10 single point, 24 runs (spin-polarised, light settings): from 6 s (10 atoms, 126 k-points) to 59 s (40 atoms, 30 k-points) on 16 vCPUs, summing to 6.5 min.", "r²SCAN+U+rVV10 search for the lowest filling of the orbitals, 2 runs (10 atoms, 8 k-points, spin-polarised, light settings): 26 to 34 s each on 4 vCPUs (Intel Xeon).", "r²SCAN+U+rVV10 relaxation, 7 runs (spin-polarised): from 19 s (10 atoms, 144 k-points, 5 steps) to 5.0 min (40 atoms, 96 k-points, 5 steps) on 16 vCPUs (Intel Xeon), summing to 8.9 min.", "r²SCAN+U+rVV10 single point with band energies, 3 runs (10 atoms, 384 k-points, spin-polarised): from 19 s (bands at 36 k-points) to 30 s (bands at 41 k-points) on 16 vCPUs, summing to 73 s.", "Together these used 4.9 vCPU-hours."]}}